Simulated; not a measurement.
{"formula": "V2O5", "space_group": "Pmmn", "property": "relaxed structure and ground state", "method": {"name": "B3LYP", "program": "dft", "in_general": "The crystal is relaxed with density functional theory in a plane-wave PAW code, using B3LYP, a hybrid functional that was fitted to molecules, with a fifth of exact exchange, with spin. DFT starts from a learned potential's guess (PET-MAD or PET-OMat) where that lies near the starting structure, and from the starting structure too where the guess goes far. A few collinear magnetic orders are tried wherever a moment survives, and the relaxation keeps the starting symmetry unless such an order lowers it. All this is at 0 K, for perfectly ordered crystals, without zero-point energy, spin–orbit coupling, a Hubbard U or long-range dispersion forces. Here r²SCAN relaxes each crystal first and searches its magnetic orders. B3LYP then relaxes it again on a coarser k-mesh, and its energy is corrected to the usual mesh by the change that r²SCAN shows between the two. In HSE06, where we tested it, that leaves an error of about 2 meV per atom in an insulator, and up to 20 in a metal. Where both functionals give a crystal no moments and a gap of over 0.15 eV, and r²SCAN shows that the coarser mesh displaces its structure, that is corrected in the same way."}, "values": {"volume_Å3_per_atom": 14.65, "density_g_per_cm3": 2.94, "band_gap_eV": 3.95, "least_direct_gap_eV": 4.25, "magnetic_order": "none"}, "structure": {"origin_choice": 2, "cell": {"a": 3.569, "b": 11.388, "c": 5.048}, "sites": [["V", "4e", 0.25, 0.1009, 0.1083], ["O", "2a", 0.25, 0.25, 1.0038], ["O", "4e", 0.25, 0.1043, 0.4166], ["O", "4e", 0.25, 0.5682, 0.9881]], "relaxed_in": "B3LYP", "starting_structure": "a measured one from the Crystallography Open Database", "before_relaxation": {"space_group": "Pmmn", "origin_choice": 2, "cell": {"a": 3.564, "b": 11.512, "c": 4.368}, "sites": [["V", "4e", 0.25, 0.1012, 0.1083], ["O", "2a", 0.25, 0.25, 0.999], ["O", "4e", 0.25, 0.1043, 0.469], ["O", "4e", 0.25, 0.5689, 0.997]]}}, "measured": ["Measured at 292 K: a = 3.564 Å, b = 11.512 Å and c = 4.368 Å (Enjalbert and Galy, Acta Crystallographica C, 1986; COD 2020756). The relaxed volume is 14.5% larger. In the measured cell, the relaxed fractional coordinates put every atom within 0.23 Å of its measured place."], "notes_on_the_results": {"notes": ["Relaxed V₂O₅: space group Pmmn, 14 atoms in the primitive cell, 14.65 Å³ per atom, 2.94 g/cm³", "Neighbours: V has 5 O (1 at 1.56 and 4 at 1.78 to 2.02 Å) [distorted VO₅ square pyramid]. O1 has 2 V at 1.78 Å (146° apart). O2 has 1 V at 1.56 Å. O3 has 3 V (2 at 1.89 and 1 at 2.02 Å). The shortest V–V distance is 3.11 Å.", "The strongest bonds, judged by their lengths, form layers, and the shortest contact between those is O–O at 3.09 Å.", "Formation energy: −2.530 eV per atom, from bcc V (space group Im-3m) and O₂ molecules.", "Magnetism: no moments.", "r²SCAN had relaxed the crystal to 12.74 Å³ per atom.", "Band gap (B3LYP): 3.95 eV, indirect, from a point near k = (0.38, 0.39, 0.5) to Γ. The least direct gap is 4.25 eV, at Γ. On this structure r²SCAN's gap is 2.47 eV, and its least direct gap is 2.74 eV. Here k is in the reciprocal axes of the conventional cell."]}, "run_times": {"this_calculation": ["r²SCAN single point, 3 runs (14 atoms): from 6 s (24 k-points) to 13 s (216 k-points) on 4 vCPUs (AMD EPYC), summing to 27 s.", "r²SCAN relaxation, 2 runs (14 atoms, 60 k-points): 5 s (2 steps) and 11 s (10 steps) on 4 vCPUs (AMD EPYC).", "r²SCAN relaxation (14 atoms, 224 k-points, 2 steps): 11 s on 16 vCPUs (Intel Xeon).", "B3LYP relaxation, 2 runs (14 atoms): 33 s (24 k-points, 2 steps) and 1.8 min (36 k-points, 13 steps) on 16 vCPUs (Intel Xeon).", "r²SCAN single point with band energies (14 atoms, 48 k-points, bands at 87 k-points): 7 s on 16 vCPUs (Intel Xeon).", "r²SCAN single point with band energies, 2 runs (14 atoms, 48 k-points, bands at 10 k-points): 12 to 13 s each on 4 vCPUs (Intel Xeon).", "B3LYP single point with band energies (14 atoms, 64 k-points, bands at 2 k-points): 33 s on 16 vCPUs (Intel Xeon).", "Together these used 56 vCPU-minutes."]}}